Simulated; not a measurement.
{"formula": "Mn3Ni", "space_group": "P4/mmm", "property": "electric field gradients and quadrupole couplings", "method": {"name": "r²SCAN", "program": "our DFT code", "known_error": "In our tests on 74 crystals, none a known magnet or with a U, 83 quadrupole couplings lay typically 10% from the measured ones, but small ones can be far off, and in four salts with nearly degenerate d orbitals Fe's Mössbauer splittings were mostly 1.6 to 3 times too large."}, "notes": ["The gradients are for atoms at rest. Vzz is the tensor's principal value of largest size. A coupling is the size of eQVzz/h, for the isotope's tabulated quadrupole moment Q (Stone, IAEA, INDC(NDS)-0833, 2021). A site's number counts its element's sites in the structure's order.", "The gradient at Ni is less sure than the known error says. In our repeats of gradients over 0.3 × 10²¹ V/m² that passed our other checks, our DFT code's and VASP's sizes differed by over a quarter at 17 of 48 sites of Ni and 12 of 44 of Ir, against 4% of all others.", "The gradients are those of the magnetic state, whose order, uneven filling of the orbitals or slight distortion can give a site a gradient or an asymmetry that the structure's symmetry forbids. Where it makes a site's atoms differ, the largest is given. An NQR line leaves out the hyperfine field of that order, which would split it.", "The remaining notes are on the crystal's structure and ground state.", "r²SCAN can give a metal moments that are too large, or that the real one lacks, and can choose the wrong order.", "r²SCAN's large moments on Mn made several metals' volumes over 5% too large in our tests."], "caution": "Some of these results are doubtful; see the notes after them.", "values": {"sites": {"Mn1": {"Vzz_1e21_V_per_m2": 0.13, "asymmetry": 0.06, "Vzz_axis": "along c", "isotope": "55Mn", "quadrupole_coupling_size_MHz": 1.06, "highest_NQR_line_MHz": 0.318}, "Mn2": {"Vzz_1e21_V_per_m2": -0.18, "asymmetry": 0.06, "Vzz_axis": "along c", "isotope": "55Mn", "quadrupole_coupling_size_MHz": 1.44, "highest_NQR_line_MHz": 0.433}, "Ni": {"Vzz_1e21_V_per_m2": -2.9, "asymmetry": 0.05, "isotope": "61Ni", "quadrupole_coupling_size_MHz": 11.4, "highest_NQR_line_MHz": 5.69}}}, "structure": {"cell": {"a": 2.954, "c": 6.195}, "sites": [["Mn", "1a", 0, 0, 0], ["Mn", "2h", 0.5, 0.5, 0.2652], ["Ni", "1b", 0, 0, 0.5]], "relaxed_in": "r²SCAN", "starting_structure": "a calculated one from the Alexandria database"}, "ground_state": {"method": "r²SCAN", "program": "our DFT code", "energy_above_hull_meV_per_atom": 7, "magnetic_order": "ferrimagnetic"}, "notes_on_the_results": {"notes": ["By Löwdin's projections, Mn1's d orbitals hold 5.59 electrons, and dxy + dx²−y² − (dxz + dyz)/2 − dz² is 0.00, with z along the axis of Vzz; Mn2's d orbitals hold 5.60 electrons, and dxy + dx²−y² − (dxz + dyz)/2 − dz² is 0.00, with z along the axis of Vzz. These counts move charge from anions to cations, so they compare only between sites with like neighbours, and to about 0.03 electron. A positive imbalance makes Vzz more positive, but uneven p orbitals, which aren't counted, often outweigh it.", "At Ni, a coarser mesh of k-points may change the gradient by up to a quarter, or by 0.04 × 10²¹ V/m² where it is small.", "The remaining notes are on the crystal's structure and ground state.", "The crystal's relaxation moved far from the starting structure.", "The crystal's relaxation began in space group Pmmm with 4 atoms in the primitive cell, and ended within 0.03 Å of the higher symmetry of space group P4/mmm."]}, "run_times": {"this_property": ["Our DFT code, r²SCAN single point with electric field gradients, 2 runs (4 atoms, spin-polarised): 63 s (18,252 k-points) and 87 s (7,200 k-points) on 16 vCPUs.", "Our DFT code, r²SCAN single point (4 atoms, 3,840 k-points, spin-polarised): 21 s on 16 vCPUs (AMD EPYC).", "Together these used 46 vCPU-minutes."]}}